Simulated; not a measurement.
{"formula": "RbNaFeBr4", "space_group": "P2_1", "property": "relaxed structure and formation energy", "method": {"name": "r²SCAN+U+rVV10 (U = 2.5 eV on Fe)", "program": "dft", "known_error": "On oxides and halides with a U in our tests, it missed measured formation enthalpies by 0.03 eV per atom and volumes by 2% on average. Its competing phases and elements may have used any of our builds. Put on one zero, their energies agreed within 0.13 meV per atom in nine of ten, but about one magnetic run in fifty ended in another state."}, "notes": ["A learned potential took the relaxation's first steps, and DFT finished it. No distortion of lower symmetry was looked for, except any that an order of spins or orbitals brings, so the crystal may be unstable against one.", "The hull is built from a list of measured and predicted phases of these elements, in the same method. Most of those were relaxed by a learned potential and then loosely by DFT, which in a few left the potential's cell as it was.", "The energies of the metals with a U, and of O₂, F₂ and Cl₂, each have a shift that is fitted to measured formation enthalpies.", "A label such as Br1 counts that element's sites, in the structure's order.", "The formation energy is relative to bcc Rb, bcc Na, Fe's fitted energy and solid Br₂.", "Our list of phases has no other structure of this formula, so none was compared.", "In our tests on five chlorides and bromides, the gap in r²SCAN with a U was up to 1.5 eV too narrow.", "r²SCAN+U+rVV10 can choose the wrong magnetic order, or give one to a crystal that really has none.", "With a U, an order of the d orbitals can distort a crystal far more than it really does."], "caution": "Some of these results are doubtful; see the notes after them.", "values": {"formation_energy_eV_per_atom": -1.415, "energy_above_hull_meV_per_atom": 50, "band_gap_eV": 2.91, "gap_is_direct": false, "least_direct_gap_eV": 2.93, "density_g_per_cm3": 3.66, "volume_Å3_per_atom": 31.35, "magnetic_order": "antiferromagnetic", "kind_of_order_is_decided_in_this_method": true, "net_moment_μB_per_formula_unit": 0.0, "dimensions_of_bonding": 3, "is_polar": true, "nearest_neighbours_Å": {"Fe–Br": 2.44, "Na–Br": 2.95, "Rb–Br": 3.37}, "neighbours": {"Rb": "8 Br at 3.37 to 4.00 Å and 1 Fe at 4.01 Å [1 more Br at 4.30 Å]", "Na": "7 Br at 2.95 to 3.24 Å", "Fe": "4 Br at 2.44 to 2.49 Å [FeBr₄, with angles of 98 to 127°]", "Br1 and Br2": "1 Fe at 2.45 to 2.49 Å, 2 Na at 2.99 to 3.24 Å and 2 Rb at 3.48 to 3.56 Å", "Br3": "1 Fe at 2.46 Å, 1 Na at 3.21 Å and 3 Rb (1 at 3.42, 1 at 3.64 and 1 at 4.00 Å)", "Br4": "1 Fe at 2.44 Å, 2 Na at 2.95 and 3.20 Å and 1 Rb at 3.37 Å"}, "shortest_distances_of_other_pairs_Å": {"Na–Fe": 3.61}, "lowest_mixture_of_other_formulas": [{"formula": "RbFeBr3", "space_group": "P6_3/mmc", "share_of_atoms": 0.714, "formation_energy_eV_per_atom": -1.331, "structure_is_by_analogy": true}, {"formula": "NaBr", "space_group": "Fm-3m", "share_of_atoms": 0.286, "formation_energy_eV_per_atom": -1.8, "structure_is_from": "the Materials Project"}], "energy_above_that_mixture_meV_per_atom": 50}, "structure": {"cell": {"a": 6.988, "b": 7.335, "c": 8.979, "beta": 107.52}, "sites": [["Rb", "2a", 0.2438, 0, 0.062], ["Na", "2a", 0.2297, 0.9909, 0.5595], ["Fe", "2a", 0.2236, 0.52, 0.3279], ["Br", "2a", 0.005, 0.7587, 0.7237], ["Br", "2a", 0.0332, 0.2669, 0.7225], ["Br", "2a", 0.3994, 0.5251, 0.128], ["Br", "2a", 0.4565, 0.6089, 0.5785]], "relaxed_in": "r²SCAN+U+rVV10 (U = 2.5 eV on Fe)", "before_relaxation": {"source": "a calculated one from the Alexandria database", "space_group": "P2_1/m", "cell": {"a": 7.166, "b": 7.577, "c": 9.249, "beta": 107.54}, "sites": [["Rb", "2e", 0.2467, 0.25, 0.0605], ["Na", "2e", 0.2213, 0.25, 0.5535], ["Fe", "2e", 0.7729, 0.25, 0.676], ["Br", "2e", 0.5508, 0.25, 0.4215], ["Br", "2e", 0.5837, 0.25, 0.8553], ["Br", "4f", 0.0024, 0.0014, 0.7207]]}}, "notes_on_the_results": {"notes": ["The crystal's relaxation moved far from the starting structure.", "The crystal's relaxation began in space group P2_1/m with 14 atoms in the primitive cell, and didn't keep that symmetry.", "Through its 7 Br, Na shares edges with 2 Na and 3 Fe, and corners with 2 Na and 1 Fe. Through its 4 Br, Fe shares edges with 3 Na, and a corner with 1 Na. That count leaves out Rb.", "Occupations of the d shells' natural orbitals, out of 1 for each spin, with U = 2.5 eV on Fe: Fe, majority 1.00 × 5 and minority 0.99, 0.13, 0.08, 0.07, 0.05.", "The electrons with a U may settle in several states, and this is the lowest that a search found in this cell. The orbitals with a U have less symmetry than the starting structure, and the atoms were free to follow.", "The band gap is indirect, from the zone-boundary point k = (0.5, 0.5, −0.5) to a point near k = (0.21, 0.21, −0.27). The least direct gap lies at the zone-boundary point k = (0.5, 0.5, −0.5). Here k is in the reciprocal axes of the conventional cell."]}, "run_times": {"relaxation_and_ground_state": ["The learned potential PET-OMat, first guess at the structure, which DFT may not use (14 atoms): 6 s on 4 vCPUs (AMD EPYC).", "r²SCAN+U+rVV10 single point, 9 runs (14 atoms, 24 k-points): from 21 s (light settings) to 58 s (spin-polarised) on 4 vCPUs (Intel Xeon), summing to 6.4 min.", "r²SCAN+U+rVV10 single point, 13 runs (spin-polarised): from 9 s (14 atoms, 18 k-points, light settings) to 57 s (14 atoms, 90 k-points) on 16 vCPUs (Intel Xeon), summing to 5.3 min.", "r²SCAN+U+rVV10 search for the lowest filling of the orbitals, 3 runs (14 atoms, 6 k-points, spin-polarised, light settings): 95 s to 4.8 min each on 4 vCPUs (Intel Xeon), summing to 8.8 min.", "r²SCAN+U+rVV10 relaxation, 2 runs (14 atoms, 24 k-points, spin-polarised): 18 s (2 steps) and 51 s (9 steps) on 16 vCPUs (Intel Xeon).", "r²SCAN+U+rVV10 single point with band energies, 3 runs (14 atoms, 90 k-points, spin-polarised): from 48 s (bands at 15 k-points) to 2.2 min (bands at 108 k-points) on 16 vCPUs (Intel Xeon), summing to 4.2 min.", "Together these used 3.9 vCPU-hours."]}}